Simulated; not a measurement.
{"formula": "BiAl2Se4", "space_group": "P4/nnc", "property": "lattice thermal conductivity", "of": {"temperature_K": 300}, "method": {"name": "the phonons' Boltzmann equation with three-phonon, four-phonon and isotope scattering, and wave-like tunnelling between branches, on forces from r²SCAN+rVV10", "program": "The DFT code, phono3py 4.13 and FourPhonon 1.3, with our own scripts for the force constants", "known_error": "In our test of r²SCAN near 300 K on 44 crystals that are bonded in three dimensions, it lay typically 13% above single crystals' measured values and 50% above polycrystals', and one in ten was off by a factor of 2."}, "notes": ["The crystal is taken as perfectly ordered, and any mixing of its elements on one kind of site, as in a solid solution, would usually lower the conductivity, and greatly if their masses differ widely.", "The conductivity is a mean over directions, for the perfect lattice as it is at 0 K, whether or not that survives to this temperature.", "The force constants were fitted to the forces in 50 randomly displaced supercells, with Born charges found by perturbation theory with r²SCAN.", "The strongest bonds set the cubic forces' share, which says little of a loosely held atom.", "The carriers' medians are weighted by the heat that each mode carries, and that of the free path needn't be the product of the other two. These medians follow whichever modes still carry the heat, so more scattering can raise them.", "The carriers' speed along a direction is only its part that way, and the figures that name no direction are of the mean.", "Branches are counted from the lowest at each wavevector.", "The phonons' mesh has 245 wavevectors, and a listed mode's share of the heat is that of all its equivalent wavevectors together. The modes nearest Γ also stand for the longer waves that the mesh misses, so their shares, and those of the lowest frequencies, depend on the mesh.", "Tunnelling between branches is in the conductivity, and is left out of the shares of the heat and of the medians.", "The grains' walls are taken to scatter every phonon. The values by axis within one grain have the bulk crystal's tunnelling.", "Wavevectors q are in the reciprocal axes of the conventional cell.", "The vibrations are calculated without spin–orbit coupling, which can shift them with such heavy atoms.", "The remaining notes are on the crystal's structure and ground state.", "Without spin–orbit coupling, the gap in r²SCAN+rVV10 of a compound of Pb, Bi or Po can be far wider than the real one, as it is in PbTe and Bi₂Te₃.", "With spin–orbit coupling a gap in r²SCAN+rVV10 is usually too narrow, so it needn't be nearer the real one than the gap without."], "caution": "Some of these results are doubtful; see the notes after them.", "values": {"conductivity_W_per_m_K": 3.3, "conductivity_by_axis_W_per_m_K": {"a": 2.5, "b": 2.5, "c": 4.9}, "isotopically_pure_conductivity_W_per_m_K": 3.3, "conductivity_in_100_nm_grains_W_per_m_K": 1.9, "conductivity_by_axis_within_one_100_nm_grain_W_per_m_K": {"a": 1.3, "b": 1.3, "c": 3.1}, "frequency_below_which_heat_is_carried_in_100_nm_grains_cm-1": {"50%": 43, "90%": 168}, "percent_of_heat_by_the_lowest_three_branches_in_100_nm_grains": 41, "lattice_thermal_diffusivity_mm2_per_s": 2.3, "isochoric_heat_capacity_MJ_per_m3_K": 1.41, "heat_carriers": {"median_free_path_nm": 61, "median_speed_km_per_s": 1.8, "median_lifetime_ps": 43, "percent_of_heat_capacity_that_carries_half_the_heat": 0.84}, "heat_carriers_along_the_best_direction": {"median_speed_km_per_s": 1.8, "median_lifetime_ps": 26, "percent_of_heat_capacity_that_carries_half_the_heat": 0.8}, "heat_carriers_along_the_worst_direction": {"median_speed_km_per_s": 1.2, "median_lifetime_ps": 54, "percent_of_heat_capacity_that_carries_half_the_heat": 0.37}, "frequency_below_which_heat_is_carried_cm-1": {"50%": 28, "90%": 144}, "percent_of_heat_by_frequency_cm-1": {"0 to 20": 22, "20 to 40": 45, "40 to 60": 5, "60 to 80": 8, "80 to 100": 5, "100 to 120": 2, "120 to 140": 3, "140 to 160": 3, "160 to 180": 2, "180 to 200": 1, "over 200": 4}, "percent_of_heat_by_branch": {"1": 17, "2": 22, "3": 23, "4": 4, "5": 3, "6": 1, "7 to 84": 29}, "modes_that_carry_the_most_heat": [{"branch": 3, "at": "q = (1/7, 0, 1/5)", "equivalent_wavevectors": 8, "frequency_cm-1": 26, "speed_km_per_s": 2.8, "lifetime_ps": 77, "percent_of_heat": 5.6}, {"branch": 3, "at": "q = (0, 0, 1/5)", "equivalent_wavevectors": 2, "frequency_cm-1": 22, "speed_km_per_s": 3.6, "lifetime_ps": 170, "percent_of_heat": 5.2}, {"branch": 3, "at": "q = (1/7, 0, 0)", "equivalent_wavevectors": 4, "frequency_cm-1": 19, "speed_km_per_s": 2.9, "lifetime_ps": 82, "percent_of_heat": 4.0}, {"branch": 2, "at": "q = (1/7, 0, 1/5)", "equivalent_wavevectors": 8, "frequency_cm-1": 18, "speed_km_per_s": 2.1, "lifetime_ps": 100, "percent_of_heat": 3.9}, {"branch": 2, "at": "q = (1/7, 0, 0)", "equivalent_wavevectors": 4, "frequency_cm-1": 12, "speed_km_per_s": 1.9, "lifetime_ps": 170, "percent_of_heat": 3.7}, {"branch": 3, "at": "q = (1/7, 1/7, 1/5)", "equivalent_wavevectors": 8, "frequency_cm-1": 30, "speed_km_per_s": 2.4, "lifetime_ps": 56, "percent_of_heat": 2.8}, {"branch": 2, "at": "q = (1/7, 1/7, 1/5)", "equivalent_wavevectors": 8, "frequency_cm-1": 21, "speed_km_per_s": 1.9, "lifetime_ps": 85, "percent_of_heat": 2.4}, {"branch": 1, "at": "q = (1/7, 0, 1/5)", "equivalent_wavevectors": 8, "frequency_cm-1": 14, "speed_km_per_s": 1.6, "lifetime_ps": 93, "percent_of_heat": 2.2}], "heat_capacity_weighted_anharmonic_linewidth_percent_of_frequency": 1.1, "cubic_forces_at_classical_thermal_displacements_percent_of_harmonic": 17, "four_phonon_percent_of_heat_carrying_phonons_scattering": 6, "tunnelling_percent_of_conductivity": 5}, "structure": {"origin_choice": 2, "cell": {"a": 7.793, "c": 12.445}, "sites": [["Bi", "4e", 0.25, 0.25, 0.1235], ["Al", "4c", 0.25, 0.75, 0.75], ["Al", "4d", 0.25, 0.75, 0], ["Se", "16k", 0.0785, 0.5893, 0.1253]], "relaxed_in": "r²SCAN+rVV10", "starting_structure": "a calculated one from the Materials Project"}, "ground_state": {"method": "r²SCAN+rVV10", "program": "dft", "energy_above_hull_meV_per_atom": 0, "magnetic_order": "none"}, "notes_on_the_results": {"notes": ["The conductivity would be 7% higher without four-phonon scattering, and unchanged in the relaxation-time approximation.", "Our own correction for the longest sound waves, which phono3py's mesh samples poorly, gives 14% of the conductivity.", "Tunnelling isn't calculated again for the mean values without four-phonon scattering, with one isotope of each element and in grains, but is held at 0.17 W/(m K).", "By the fitted force constants, the lowest optical mode at Γ is 34 cm⁻¹, moving the atoms mostly perpendicular to c, with 60% of its kinetic energy on Bi and 36% on Se; and the lowest mode of the waves that double the cell, at Z, is 24 cm⁻¹, moving the atoms mostly perpendicular to c, with 47% of its kinetic energy on Bi and 46% on Se. Under 40 cm⁻¹ the fit can be off by tens of cm⁻¹, and can hide a weak instability.", "A separate calculation of its harmonic spectrum, by frozen waves, found no imaginary mode at its own wavevectors.", "The remaining notes are on the crystal's structure and ground state.", "The ground state's band edges weren't searched for again with spin–orbit coupling, so its gap with that may be too wide."]}, "run_times": {"this_property": ["Drawing of randomly displaced supercells: 2 s on 4 vCPUs (AMD EPYC).", "r²SCAN+rVV10 single point, 54 runs: from 21 s (112 atoms, 2 k-points) to 2.2 min (140 atoms, 2×2×2 k-mesh) on 16 vCPUs (AMD EPYC), summing to 43 min.", "r²SCAN DFPT permittivity and Born charges with their ground state (28 atoms, 36 k-points, further k-points of its own for the field's response): 85 s on 4 vCPUs (AMD EPYC 9R45).", "phono3py and FourPhonon, phonon Boltzmann transport with three-phonon scattering and randomly sampled four-phonon processes, after a fit of force constants to given forces (28 atoms, 245 three-phonon q-points): 9.4 min on 16 vCPUs (Intel Xeon).", "Together these used 14 vCPU-hours."]}}